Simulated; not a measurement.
{"formula": "Ti4AlGe7", "space_group": "I-4m2", "property": "orbital make-up of the electronic states", "method": {"name": "r²SCAN, with Löwdin's projections of the states", "program": "our DFT code", "known_error": "In our tests on 61 crystals, our DFT code and VASP agreed within 0.05 eV on a centre and 1 point on a share nine times in ten, but another choice of orbitals often changes a share by 10 to 60% of itself, and typically moves a centre by 0.1 eV, or by 0.3 for an early metal's d and 0.7 for a metal's p."}, "notes": ["Our DFT code projects the states on free atoms' orbitals, made orthogonal by Löwdin's method, and our own script averages over energy, so counts and shares are approximate.", "A shell's centre is the mean energy of the middle 80% of its filled states, over all its element's atoms, and its marks are the means around their 10% and 90% points. Its count includes its share of the bonds, so a formally empty shell has one too.", "Energies are from the Fermi level, and states are counted down to −17 eV. A shell may have gaps between its marks, so its centre is a mean and needn't be a level. Weight in a distant band can pull a mark far out, and the centre too.", "Densities of states are of both spins, and are converged to about 5%, except beside narrow peaks and in dips. Those at the Fermi level are averaged over about 0.1 eV, so beside a steep edge they take in its tail.", "The rest of the states lies in shells that aren't named, such as most elements' outer s, or in no orbital, as between the atoms. Most metals' empty p shells aren't projected on, so their neighbours' counts and shares take in part of that weight."], "values": {"filled_shells": {"Ti 3d": {"electrons_per_atom": 3.1, "centre_eV": -1.98, "lower_mark_eV": -5.8, "upper_mark_eV": -0.4}, "Al 3p": {"electrons_per_atom": 2.1, "centre_eV": -4.67, "lower_mark_eV": -10.7, "upper_mark_eV": -1.0}, "Ge 4s": {"electrons_per_atom": 1.4, "centre_eV": -8.95, "lower_mark_eV": -12.0, "upper_mark_eV": -3.8}, "Ge 4p": {"electrons_per_atom": 2.8, "centre_eV": -3.89, "lower_mark_eV": -9.0, "upper_mark_eV": -1.4}}, "states_at_the_fermi_level_per_eV_per_atom": 0.22, "mean_states_per_eV_per_atom_in_ranges_from_the_fermi_level": {"−1.5 to 0 eV": 0.45, "−0.3 to 0 eV": 0.31, "0 to 0.3 eV": 0.18, "0 to 1.5 eV": 0.51}, "shares_at_the_fermi_level_percent": {"Ti 3d": 76, "Ge 4p": 18, "Al 3p": 2, "Ge 4s": 1, "the rest": 3}, "states_at_the_fermi_level_per_eV_per_atom_of_its_element": {"Ti 3d": 0.51, "Al 3p": 0.061, "Ge 4s": 0.005, "Ge 4p": 0.068}}, "structure": {"cell": {"a": 3.668, "c": 28.391}, "sites": [["Ti", "4e", 0, 0, 0.1774], ["Ti", "4f", 0, 0.5, 0.0746], ["Al", "2a", 0, 0, 0], ["Ge", "2b", 0, 0, 0.5], ["Ge", "2c", 0, 0.5, 0.25], ["Ge", "2d", 0, 0.5, 0.75], ["Ge", "4e", 0, 0, 0.3458], ["Ge", "4f", 0, 0.5, 0.5902]], "relaxed_in": "r²SCAN", "starting_structure": "a calculated one from the Materials Project"}, "ground_state": {"method": "r²SCAN", "program": "our DFT code", "energy_above_hull_meV_per_atom": 9, "magnetic_order": "none"}, "notes_on_the_results": {"notes": ["Within 1.5 eV of the Fermi level the density of states, per eV and atom and averaged over about 0.1 eV, is highest (0.92) at the upper end of that range. Within 1.5 eV of the Fermi level it is lowest (0.17) at +0.15 eV."]}, "run_times": {"this_property": ["Our DFT code, r²SCAN single point with density of states (12 atoms, 10×10×10 k-mesh, 18×18×18 k-mesh for the density of states): 84 s on 16 vCPUs (AMD EPYC)."]}}